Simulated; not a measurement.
{"formula": "Ba2PaAmO6", "space_group": "R-3m", "property": "effective masses", "method": {"name": "r²SCAN without spin–orbit coupling or phonons, as the bare bands' conductivity masses, averaged over each edge's carriers at 300 K", "program": "The DFT code and BoltzTraP2 26.3.1"}, "notes": ["A carrier's mass is the harmonic mean over directions.", "The distance to the next band is the least at one k-point, among the states within 0.1 eV of the edge.", "The moments are held in their order, which a real crystal may have lost at 300 K. Another order, even of nearly the same energy, can halve or double a heavy mass.", "Values are capped at 50 mₑ. A heavier mass is only rough, and the interpolation's noise can make it far too light.", "In reality an actinide's 5f bands are much changed by spin–orbit coupling and by correlation, which are left out, so the figures for any edge that is made of them are only a rough guide.", "The remaining notes are on the crystal's structure and ground state.", "Nearly all the compounds of Am from which the hull is built are copies of like elements' compounds, so a missing competing phase is likelier than usual.", "Few compounds of Pa have been made, so a missing competing phase is likelier than usual.", "A partly filled 5f shell has several states in r²SCAN, and a calculation can end in one that is up to 0.1 eV per atom above the lowest, with another gap and another ranking of the magnetic orders. An order of the 5f electrons can distort a crystal far more here than it really does: in our tests it strained a cubic one by 3.5%. In our tests against measurement, r²SCAN bound trivalent americium too weakly, by about 0.8 eV for each Am atom, and tetravalent by 0.4. So it can make americium divalent where it really isn't.", "The ground state's moments on americium are the spins alone, without the orbital moments that spin–orbit coupling brings. In trivalent americium, the usual kind, the orbital moment cancels the spin, so americium may really have no moment.", "r²SCAN puts the filled 5f levels of americium too high and the empty ones too low, so the real gap may be much wider than r²SCAN's, as it was by 1.5 to 2 eV in our tests of three dioxides.", "The ground state's two gaps alone don't show whether spin–orbit coupling has inverted the bands.", "With spin–orbit coupling a gap in r²SCAN is usually too narrow, unless the bands are inverted, so it needn't be nearer the real one than the gap without.", "r²SCAN can choose the wrong magnetic order, or give one to a crystal that really has none."], "caution": "Some of these results are doubtful; see the notes after them.", "values": {"electron_mass_mₑ": 11, "electron_masses_by_direction_mₑ": {"in the ab plane": 8.6, "along c": 29}, "electron_density_of_states_mass_mₑ": 6.1, "effective_density_of_conduction_states_at_300_K_per_cm3": 3.8e+20, "distance_to_the_next_conduction_band_of_its_spin_eV": 0.7, "hole_mass_mₑ": 18, "hole_masses_by_direction_mₑ": {"in the ab plane": 12, "along c": "over 50"}, "hole_density_of_states_mass_mₑ": 26, "effective_density_of_valence_states_at_300_K_per_cm3": 3.4e+21, "distance_to_the_next_valence_band_of_its_spin_eV": 0.0}, "structure": {"cell": {"a": 6.344, "c": 15.379}, "sites": [["Ba", "6c", 0, 0, 0.2401], ["Pa", "3a", 0, 0, 0], ["Am", "3b", 0, 0, 0.5], ["O", "18h", 0.1572, 0.8428, 0.0853]], "relaxed_in": "r²SCAN", "starting_structure": "a guess, made by putting other elements into another crystal's structure, with its cell estimated from like compounds, by learned potentials and a fit to DFT's volumes"}, "ground_state": {"method": "r²SCAN", "program": "dft", "energy_above_hull_meV_per_atom": 29, "magnetic_order": "antiferromagnetic"}, "notes_on_the_results": {"notes": ["Holes: 11.9 mₑ in the ab plane and 1300 along c, with a harmonic mean of 17.7. Their density-of-states mass, with all bands and valleys, is 26.4 mₑ. At the edge's own wavevector, the next band of its spin lies 0.01 eV lower. Among the states within 0.1 eV of the edge, that vertical distance falls to zero.", "The gap of these bands, 0.69 eV, is well under HSE06's, 3.07, so their edges may be other states than the real ones, or have other shapes.", "The magnetic cell is twice as large as the crystal's primitive cell. That folds the bands, so the next band can be the same one, brought from another wavevector.", "The remaining notes are on the crystal's structure and ground state.", "The crystal's relaxation began in space group Fm-3m with 10 atoms in the primitive cell, and didn't keep that symmetry."], "on_the_method": {"known_error": "We have no test on magnets or on bands as narrow as its electrons' and holes', whose masses depend strongly on the functional, and whose real carriers often hop as small polarons."}}, "run_times": {"this_property": ["r²SCAN single point with band energies, 5 runs (20 atoms, 108 k-points, spin-polarised): from 30 s (bands at 1 k-point) to 2.3 min (bands at 320 k-points) on 16 vCPUs (Intel Xeon), summing to 6.0 min.", "BoltzTraP2, band interpolation and Boltzmann transport (20 atoms, 6 bands, 82 irreducible k-points): 3 s on 4 vCPUs (Intel Xeon).", "Together these used 96 vCPU-minutes."]}}